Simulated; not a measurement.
{"material": "amorphous Hf₀.₈Er₀.₂O₁.₉ on InP", "family": "amorphous insulators on silicon, germanium and other cubic channels", "design": {"channel": "InP", "host": "Hf", "guest": "Er", "share": 0.2, "nitrogen": 0}, "what": "one periodic stack of amorphous Hf₀.₈Er₀.₂O₁.₉ and InP(001), with two interfaces", "formula": "Er10Hf40In48O107P40", "method": "A stack is periodic, with two abrupt interfaces on InP(001), and has no native oxide, interlayer, hydrogen or fixed charge. Both of the channel's faces end in In. The insulator has just enough extra anions to take the electrons of the faces' cut bonds. The insulator was melted and quenched between the faces by the learned potential PET-MAD, with every mass set to 25 u, under restraints that keep the channel whole, its back bonds free of anions, the anions apart and the film unpolarised. Then r²SCAN relaxed it for up to about eight steps at one k-point, with the channel's inner planes held, and lined up the two sides by the potentials at their atoms. The insulator's edges are medians over 6 cells of the glass alone, which PET-MAD quenched and r²SCAN relaxed. They are from PBE0 with 1/ε∞ of exact exchange, in one snapshot of PET-MAD's zero-point and 300 K vibrations. The channel's edges are HSE06's at r²SCAN's lattice, with the valence edge raised as spin–orbit coupling raises r²SCAN's. The code is our DFT code, but for the channel's lattice and spin–orbit shift and the glass's ε∞, which are VASP's.", "check_against_measurements": {"summary": "This method failed its check, against internal photoemission from one group on 12 channels and photoemission from seven groups on silicon. Between channels, a change in the insulator's conduction edge over the channel's valence edge was 0.68 eV off (root mean square), where 0.5 was allowed and predicting no change gives 0.70. A change of insulator was 0.69 eV off for electrons, against 0.64, and 0.87 for holes, against 0.92. Without silica, both were about twice as far off as predicting no change. Against internal photoemission, the conduction edges of insulators other than silica lay 0.5 eV too low on silicon, on average, and 0.5 eV too high on germanium. Barriers for holes were 0.7 eV too high on average, and Al₂O₃'s and HfO₂'s on silicon 0.9 to 2.3 eV too high. Nine of the alloy channels weren't compared, SiGe among them. The channel's gap, which the barrier for electrons subtracts, is unchecked, as are the density, the permittivity and the bonds.", "properties": {}}, "known_limit": "Where our DFT code holds a lanthanide's 4f shell in the core, it uses pslibrary's PAW files with an added f projector. That projector was set by agreement with VASP, so a repeat in VASP isn't wholly independent.", "caveats": ["The potential feels no long-range field, and it sets where the ions near the interface end up, and so the interface's dipole. Melting eight pairs again in r²SCAN moved their mean barriers by up to 0.7 eV, and the standard errors leave that out.", "A stack has a gap if r²SCAN gives it over 0.3 eV at its one k-point. The others are averaged in, and the mean is unsound if they are the majority.", "The learned potential treated Er as Y. DFT has Er with its 4f shell in the core, so the edges leave out any 4f levels.", "By our own rule, a cell is partly crystallised if its cations' strongest Bragg peak is over half a perfect crystal's. Glassy ones have 0.15 to 0.4 of it, and some lie between.", "The hybrid's gaps of these glasses can miss those of real films by about 2 eV either way. Silica's is 9.9 eV against a measured 8.9 (Afanas'ev and Stesmans, 2000)."], "this_stack": {"electron_barrier_ev": 2.394, "hole_barrier_ev": 2.511, "r2scan_gap_at_one_k_point_ev": 1.831}, "mean_of_all_stacks": {"electron_barrier_ev": 2.725, "hole_barrier_ev": 2.181, "percent_with_a_gap": 100.0}, "partly_crystallised": false, "strongest_bragg_peak_of_the_cations": 0.177, "mean_atom_of_the_channel_faces": {"bonds_to_insulator_anions": 2.5, "bonds_to_insulator_cations": 0.188, "bonds_along_the_face": 0.0, "share_with_under_four_bonds": 0.062}, "largest_force_left_ev_angstrom": 0.196, "quench_ps": 13.8, "structure_from_learned_potential": {"lattice_angstrom": [[11.81, 0.0, 0.0], [0.0, 11.81, 0.0], [0.0, 0.0, 32.541]], "sites_fractional": [["In", 0.0014, 0.0097, 0.4478], ["In", 0.2611, 0.2221, 0.4561], ["In", 0.9996, 0.4946, 0.455], ["In", 0.2458, 0.746, 0.4446], ["In", 0.5057, 0.9685, 0.4529], ["In", 0.769, 0.2809, 0.4584], ["In", 0.4974, 0.4684, 0.4602], ["In", 0.7676, 0.7709, 0.4562], ["P", 0.1331, 0.3648, 0.4143], ["P", 0.3866, 0.1116, 0.4072], ["P", 0.1169, 0.8731, 0.4042], ["P", 0.383, 0.6113, 0.4115], ["P", 0.6303, 0.3774, 0.4086], ["P", 0.8727, 0.1391, 0.4083], ["P", 0.6339, 0.8644, 0.4052], ["P", 0.8798, 0.6287, 0.411], ["In", 0.005, 0.2541, 0.3633], ["In", 0.2509, 0.0008, 0.3626], ["In", 0.9951, 0.745, 0.3612], ["In", 0.2494, 0.4953, 0.365], ["In", 0.5019, 0.2497, 0.3637], ["In", 0.7522, 0.0047, 0.3632], ["In", 0.4976, 0.7432, 0.3631], ["In", 0.7524, 0.5061, 0.364], ["P", 0.125, 0.125, 0.3175], ["P", 0.375, 0.375, 0.3175], ["P", 0.125, 0.625, 0.3175], ["P", 0.375, 0.875, 0.3175], ["P", 0.625, 0.125, 0.3175], ["P", 0.875, 0.375, 0.3175], ["P", 0.625, 0.625, 0.3175], ["P", 0.875, 0.875, 0.3175], ["In", 0.0, 0.0, 0.2722], ["In", 0.25, 0.25, 0.2722], ["In", 0.0, 0.5, 0.2722], ["In", 0.25, 0.75, 0.2722], ["In", 0.5, 0.0, 0.2722], ["In", 0.75, 0.25, 0.2722], ["In", 0.5, 0.5, 0.2722], ["In", 0.75, 0.75, 0.2722], ["P", 0.125, 0.375, 0.2268], ["P", 0.375, 0.125, 0.2268], ["P", 0.125, 0.875, 0.2268], ["P", 0.375, 0.625, 0.2268], ["P", 0.625, 0.375, 0.2268], ["P", 0.875, 0.125, 0.2268], ["P", 0.625, 0.875, 0.2268], ["P", 0.875, 0.625, 0.2268], ["In", 0.0, 0.25, 0.1815], ["In", 0.25, 0.0, 0.1815], ["In", 0.0, 0.75, 0.1815], ["In", 0.25, 0.5, 0.1815], ["In", 0.5, 0.25, 0.1815], ["In", 0.75, 0.0, 0.1815], ["In", 0.5, 0.75, 0.1815], ["In", 0.75, 0.5, 0.1815], ["P", 0.125, 0.125, 0.1361], ["P", 0.375, 0.375, 0.1361], ["P", 0.125, 0.625, 0.1361], ["P", 0.375, 0.875, 0.1361], ["P", 0.625, 0.125, 0.1361], ["P", 0.875, 0.375, 0.1361], ["P", 0.625, 0.625, 0.1361], ["P", 0.875, 0.875, 0.1361], ["In", 0.0059, 0.9976, 0.0901], ["In", 0.2509, 0.2493, 0.0911], ["In", 0.0017, 0.4955, 0.0914], ["In", 0.2506, 0.7527, 0.0897], ["In", 0.5122, 0.9865, 0.0909], ["In", 0.7517, 0.2509, 0.0888], ["In", 0.5064, 0.4971, 0.0893], ["In", 0.7525, 0.7452, 0.0904], ["P", 0.111, 0.3568, 0.0463], ["P", 0.3928, 0.1258, 0.0508], ["P", 0.1338, 0.8791, 0.0415], ["P", 0.3773, 0.6252, 0.0443], ["P", 0.6483, 0.3909, 0.0406], ["P", 0.8813, 0.123, 0.0435], ["P", 0.6151, 0.8503, 0.0406], ["P", 0.8983, 0.6375, 0.0481], ["In", 0.0059, 0.2316, 0.9889], ["In", 0.265, 0.0174, 0.0041], ["In", 0.0191, 0.7498, 0.9909], ["In", 0.2428, 0.4892, 0.0102], ["In", 0.4983, 0.2699, 0.0087], ["In", 0.7802, 0.9582, 0.0127], ["In", 0.5053, 0.6915, 0.9844], ["In", 0.8048, 0.5168, 0.9937], ["O", 0.1475, 0.8431, 0.5202], ["O", 0.5232, 0.0485, 0.7939], ["O", 0.2484, 0.6868, 0.7907], ["O", 0.6909, 0.3971, 0.9139], ["O", 0.0346, 0.6262, 0.7971], ["Er", 0.7942, 0.3422, 0.5503], ["O", 0.4495, 0.8434, 0.6333], ["O", 0.3931, 0.2252, 0.7094], ["O", 0.6017, 0.9117, 0.5105], ["O", 0.9414, 0.3729, 0.589], ["O", 0.8212, 0.9831, 0.5647], ["O", 0.4018, 0.3245, 0.4816], ["O", 0.3133, 0.6384, 0.8711], ["Hf", 0.1113, 0.7235, 0.7552], ["O", 0.749, 0.1656, 0.8774], ["O", 0.5806, 0.0924, 0.5561], ["Hf", 0.5452, 0.1712, 0.6111], ["O", 0.2109, 0.4766, 0.9455], ["O", 0.3695, 0.1439, 0.6273], ["O", 0.8833, 0.3536, 0.6869], ["O", 0.7047, 0.6703, 0.5003], ["O", 0.0856, 0.5239, 0.5611], ["Hf", 0.9303, 0.7007, 0.8422], ["O", 0.9958, 0.3526, 0.8803], ["Hf", 0.4964, 0.392, 0.8184], ["O", 0.6446, 0.4709, 0.8074], ["O", 0.41, 0.5296, 0.7969], ["O", 0.161, 0.7227, 0.9536], ["O", 0.6074, 0.1125, 0.4747], ["Hf", 0.0667, 0.9224, 0.8597], ["O", 0.5968, 0.9029, 0.8467], ["O", 0.8926, 0.2774, 0.8157], ["O", 0.6354, 0.3348, 0.5089], ["O", 0.4019, 0.4988, 0.6963], ["O", 0.8099, 0.1788, 0.5117], ["Hf", 0.5816, 0.8609, 0.6694], ["Er", 0.3761, 0.4608, 0.5636], ["O", 0.1675, 0.8611, 0.6181], ["O", 0.3476, 0.3142, 0.7968], ["O", 0.9326, 0.1732, 0.9373], ["O", 0.3546, 0.3613, 0.9928], ["O", 0.9641, 0.0253, 0.7467], ["Hf", 0.259, 0.9715, 0.5124], ["Hf", 0.9705, 0.4333, 0.8214], ["Hf", 0.1756, 0.5966, 0.8379], ["O", 0.0295, 0.0893, 0.86], ["O", 0.6504, 0.4268, 0.6806], ["Er", 0.2062, 0.2528, 0.8323], ["O", 0.7604, 0.6515, 0.8823], ["O", 0.7434, 0.9976, 0.7934], ["O", 0.0215, 0.5675, 0.8696], ["O", 0.1499, 0.4323, 0.8233], ["O", 0.42, 0.7862, 0.9401], ["O", 0.5924, 0.1822, 0.6701], ["O", 0.5998, 0.7589, 0.5769], ["O", 0.8809, 0.3995, 0.4876], ["O", 0.4941, 0.5414, 0.5181], ["O", 0.2636, 0.2726, 0.9021], ["O", 0.1631, 0.2294, 0.6214], ["Hf", 0.3088, 0.7793, 0.6074], ["Hf", 0.2549, 0.2008, 0.6729], ["O", 0.1661, 0.1316, 0.9688], ["O", 0.3551, 0.1209, 0.5178], ["Hf", 0.6438, 0.0696, 0.8397], ["O", 0.6108, 0.9904, 0.6225], ["O", 0.8943, 0.6214, 0.6585], ["O", 0.9541, 0.9344, 0.6298], ["O", 0.8274, 0.1224, 0.6578], ["O", 0.069, 0.4783, 0.6489], ["Hf", 0.2587, 0.0976, 0.9166], ["Er", 0.9301, 0.2216, 0.7537], ["O", 0.2226, 0.3258, 0.551], ["Hf", 0.4199, 0.6899, 0.8185], ["O", 0.3748, 0.0142, 0.9467], ["O", 0.2241, 0.3572, 0.7015], ["O", 0.516, 0.532, 0.6032], ["O", 0.3792, 0.8603, 0.8657], ["O", 0.1274, 0.7553, 0.8643], ["O", 0.9164, 0.8298, 0.8861], ["O", 0.7587, 0.526, 0.5704], ["O", 0.8739, 0.8539, 0.9758], ["O", 0.4911, 0.2616, 0.9445], ["Hf", 0.3673, 0.3696, 0.7387], ["O", 0.371, 0.9005, 0.5592], ["Hf", 0.6278, 0.6143, 0.5482], ["Hf", 0.3595, 0.3894, 0.9319], ["Er", 0.7117, 0.4166, 0.7478], ["O", 0.1058, 0.1914, 0.7784], ["O", 0.5475, 0.6297, 0.8612], ["Er", 0.0285, 0.9143, 0.5697], ["O", 0.3113, 0.0673, 0.7643], ["O", 0.172, 0.0495, 0.5615], ["O", 0.6746, 0.6297, 0.9606], ["Hf", 0.2614, 0.7753, 0.9092], ["Hf", 0.5155, 0.218, 0.512], ["O", 0.8501, 0.9287, 0.4787], ["O", 0.7266, 0.8328, 0.7366], ["O", 0.7511, 0.8451, 0.655], ["O", 0.5503, 0.9533, 0.7188], ["Hf", 0.7992, 0.7635, 0.9283], ["O", 0.2703, 0.446, 0.6185], ["Hf", 0.5368, 0.9099, 0.5679], ["O", 0.3119, 0.1026, 0.8566], ["O", 0.4509, 0.2756, 0.5704], ["O", 0.1614, 0.8707, 0.7322], ["O", 0.9137, 0.6354, 0.9514], ["Hf", 0.5944, 0.8796, 0.7777], ["O", 0.1549, 0.074, 0.4747], ["O", 0.1287, 0.6228, 0.477], ["Hf", 0.7996, 0.7154, 0.6973], ["O", 0.9923, 0.7296, 0.5652], ["O", 0.5743, 0.2384, 0.8363], ["Hf", 0.1491, 0.0356, 0.7595], ["Hf", 0.601, 0.2598, 0.898], ["Hf", 0.1315, 0.6697, 0.5356], ["O", 0.5333, 0.3442, 0.755], ["O", 0.3503, 0.8836, 0.4698], ["Hf", 0.6036, 0.54, 0.9111], ["Er", 0.9234, 0.5727, 0.5954], ["Hf", 0.7969, 0.9884, 0.6255], ["O", 0.7355, 0.2355, 0.7328], ["O", 0.7966, 0.762, 0.808], ["Hf", 0.8671, 0.8955, 0.7685], ["O", 0.4237, 0.8431, 0.7861], ["O", 0.8452, 0.5461, 0.8212], ["Er", 0.0819, 0.9143, 0.6745], ["Er", 0.5505, 0.151, 0.7346], ["O", 0.4683, 0.5342, 0.9468], ["O", 0.9459, 0.7883, 0.7219], ["O", 0.1832, 0.954, 0.8141], ["O", 0.6888, 0.2675, 0.6053], ["Hf", 0.9166, 0.2028, 0.8797], ["O", 0.1603, 0.0776, 0.6941], ["O", 0.929, 0.4, 0.9758], ["Hf", 0.7392, 0.0273, 0.5118], ["O", 0.289, 0.6714, 0.6532], ["O", 0.9693, 0.4117, 0.7573], ["O", 0.6125, 0.6869, 0.6805], ["Hf", 0.5409, 0.54, 0.6625], ["O", 0.2845, 0.6599, 0.5628], ["Hf", 0.2775, 0.1794, 0.5733], ["Hf", 0.9602, 0.497, 0.7018], ["Hf", 0.2312, 0.5237, 0.6707], ["O", 0.6547, 0.853, 0.93], ["Hf", 0.3585, 0.9851, 0.8144], ["Hf", 0.6915, 0.6302, 0.824], ["Hf", 0.1086, 0.3813, 0.5964], ["Er", 0.0284, 0.4866, 0.9293], ["O", 0.8121, 0.5695, 0.7289], ["O", 0.4846, 0.4011, 0.8817], ["O", 0.5557, 0.0758, 0.8948], ["O", 0.578, 0.7069, 0.7867], ["O", 0.1149, 0.5955, 0.7148], ["O", 0.9953, 0.8426, 0.806], ["Hf", 0.5116, 0.9114, 0.9051], ["O", 0.181, 0.94, 0.9059], ["Hf", 0.746, 0.2664, 0.6659]]}, "structure_after_r2scan": {"lattice_angstrom": [[11.81, 0.0, 0.0], [0.0, 11.81, 0.0], [0.0, 0.0, 32.541]], "sites_fractional": [["In", 0.9923, 0.006, 0.4473], ["In", 0.2498, 0.226, 0.4581], ["In", 0.9921, 0.4962, 0.4584], ["In", 0.2407, 0.7448, 0.4449], ["In", 0.4896, 0.9724, 0.4535], ["In", 0.7624, 0.2812, 0.4581], ["In", 0.4942, 0.4693, 0.4624], ["In", 0.754, 0.7702, 0.4559], ["P", 0.1261, 0.3691, 0.4156], ["P", 0.376, 0.116, 0.4081], ["P", 0.1126, 0.8723, 0.4042], ["P", 0.3808, 0.6125, 0.4122], ["P", 0.6248, 0.3788, 0.4093], ["P", 0.8677, 0.1396, 0.4083], ["P", 0.6236, 0.87, 0.406], ["P", 0.8737, 0.6294, 0.4126], ["In", 0.0036, 0.2535, 0.3639], ["In", 0.2479, 0.9992, 0.3628], ["In", 0.9923, 0.7422, 0.3617], ["In", 0.2481, 0.4954, 0.3656], ["In", 0.4992, 0.2474, 0.3644], ["In", 0.7495, 0.0029, 0.3634], ["In", 0.4956, 0.7424, 0.3633], ["In", 0.7505, 0.5043, 0.3644], ["P", 0.125, 0.125, 0.3175], ["P", 0.375, 0.375, 0.3175], ["P", 0.125, 0.625, 0.3175], ["P", 0.375, 0.875, 0.3175], ["P", 0.625, 0.125, 0.3175], ["P", 0.875, 0.375, 0.3175], ["P", 0.625, 0.625, 0.3175], ["P", 0.875, 0.875, 0.3175], ["In", 0.0, 0.0, 0.2722], ["In", 0.25, 0.25, 0.2722], ["In", 0.0, 0.5, 0.2722], ["In", 0.25, 0.75, 0.2722], ["In", 0.5, 0.0, 0.2722], ["In", 0.75, 0.25, 0.2722], ["In", 0.5, 0.5, 0.2722], ["In", 0.75, 0.75, 0.2722], ["P", 0.125, 0.375, 0.2268], ["P", 0.375, 0.125, 0.2268], ["P", 0.125, 0.875, 0.2268], ["P", 0.375, 0.625, 0.2268], ["P", 0.625, 0.375, 0.2268], ["P", 0.875, 0.125, 0.2268], ["P", 0.625, 0.875, 0.2268], ["P", 0.875, 0.625, 0.2268], ["In", 0.0, 0.25, 0.1815], ["In", 0.25, 0.0, 0.1815], ["In", 0.0, 0.75, 0.1815], ["In", 0.25, 0.5, 0.1815], ["In", 0.5, 0.25, 0.1815], ["In", 0.75, 0.0, 0.1815], ["In", 0.5, 0.75, 0.1815], ["In", 0.75, 0.5, 0.1815], ["P", 0.125, 0.125, 0.1361], ["P", 0.375, 0.375, 0.1361], ["P", 0.125, 0.625, 0.1361], ["P", 0.375, 0.875, 0.1361], ["P", 0.625, 0.125, 0.1361], ["P", 0.875, 0.375, 0.1361], ["P", 0.625, 0.625, 0.1361], ["P", 0.875, 0.875, 0.1361], ["In", 0.0044, 0.9979, 0.0892], ["In", 0.249, 0.2509, 0.0913], ["In", 0.9966, 0.501, 0.0915], ["In", 0.2473, 0.7565, 0.0882], ["In", 0.508, 0.99, 0.0912], ["In", 0.7504, 0.2513, 0.0893], ["In", 0.5033, 0.5016, 0.0881], ["In", 0.7485, 0.7489, 0.0897], ["P", 0.1076, 0.3611, 0.0481], ["P", 0.3852, 0.1249, 0.0497], ["P", 0.1267, 0.8794, 0.0375], ["P", 0.3758, 0.6325, 0.0424], ["P", 0.645, 0.3898, 0.0405], ["P", 0.8801, 0.1271, 0.0437], ["P", 0.6066, 0.8541, 0.0414], ["P", 0.8888, 0.6364, 0.0464], ["In", 0.0012, 0.2475, 0.99], ["In", 0.2557, 0.0246, 0.0007], ["In", 0.9953, 0.754, 0.9882], ["In", 0.2354, 0.4954, 0.0113], ["In", 0.4892, 0.273, 0.0094], ["In", 0.7684, 0.9671, 0.0145], ["In", 0.4925, 0.7055, 0.9793], ["In", 0.7926, 0.5115, 0.9919], ["O", 0.117, 0.8568, 0.5201], ["O", 0.5133, 0.0565, 0.7952], ["O", 0.2427, 0.6801, 0.778], ["O", 0.6781, 0.4022, 0.9147], ["O", 0.0262, 0.6921, 0.7913], ["Er", 0.7718, 0.3495, 0.5503], ["O", 0.4208, 0.8434, 0.6368], ["O", 0.3698, 0.2428, 0.7061], ["O", 0.5821, 0.9187, 0.5113], ["O", 0.9211, 0.38, 0.5855], ["O", 0.8012, 0.9873, 0.5637], ["O", 0.3897, 0.3305, 0.4824], ["O", 0.2946, 0.6585, 0.8598], ["Hf", 0.1116, 0.7315, 0.7418], ["O", 0.7457, 0.1721, 0.8772], ["O", 0.5513, 0.0962, 0.5575], ["Hf", 0.5242, 0.1749, 0.6129], ["O", 0.1982, 0.4791, 0.9471], ["O", 0.3466, 0.1568, 0.627], ["O", 0.8615, 0.3664, 0.6791], ["O", 0.6813, 0.6752, 0.4999], ["O", 0.0577, 0.5313, 0.5545], ["Hf", 0.9201, 0.7301, 0.8436], ["O", 0.9699, 0.376, 0.8833], ["Hf", 0.4957, 0.4016, 0.8175], ["O", 0.6513, 0.4656, 0.8026], ["O", 0.4112, 0.5255, 0.7785], ["O", 0.1225, 0.7103, 0.9446], ["O", 0.5919, 0.118, 0.4756], ["Hf", 0.0797, 0.9544, 0.8539], ["O", 0.5776, 0.9138, 0.8481], ["O", 0.8965, 0.274, 0.8186], ["O", 0.6135, 0.3458, 0.5103], ["O", 0.3835, 0.5093, 0.6903], ["O", 0.7873, 0.1843, 0.5131], ["Hf", 0.5559, 0.8627, 0.6703], ["Er", 0.3657, 0.4555, 0.5624], ["O", 0.1362, 0.896, 0.6237], ["O", 0.3373, 0.3304, 0.7979], ["O", 0.9176, 0.1838, 0.9407], ["O", 0.3482, 0.3688, 0.9938], ["O", 0.9556, 0.0322, 0.7424], ["Hf", 0.2371, 0.9764, 0.5128], ["Hf", 0.9516, 0.4394, 0.8228], ["Hf", 0.1525, 0.6206, 0.8291], ["O", 0.0568, 0.1236, 0.8694], ["O", 0.628, 0.4244, 0.6789], ["Er", 0.1964, 0.2694, 0.8313], ["O", 0.6969, 0.653, 0.8826], ["O", 0.7297, 0.0056, 0.7929], ["O", 0.0153, 0.588, 0.8656], ["O", 0.125, 0.4504, 0.818], ["O", 0.3803, 0.7985, 0.9414], ["O", 0.5758, 0.1787, 0.6721], ["O", 0.5778, 0.7658, 0.5775], ["O", 0.867, 0.4016, 0.4889], ["O", 0.4714, 0.5504, 0.5187], ["O", 0.2485, 0.2853, 0.8996], ["O", 0.1399, 0.2438, 0.6181], ["Hf", 0.27, 0.8012, 0.6144], ["Hf", 0.2323, 0.2263, 0.6701], ["O", 0.1542, 0.1455, 0.969], ["O", 0.3339, 0.1295, 0.5167], ["Hf", 0.6364, 0.0773, 0.8405], ["O", 0.5834, 0.9924, 0.6228], ["O", 0.8706, 0.6283, 0.6574], ["O", 0.9196, 0.9229, 0.6299], ["O", 0.8178, 0.1182, 0.656], ["O", 0.0458, 0.491, 0.6429], ["Hf", 0.2298, 0.1141, 0.9139], ["Er", 0.9209, 0.2247, 0.7569], ["O", 0.2072, 0.3329, 0.5476], ["Hf", 0.4071, 0.6767, 0.807], ["O", 0.3567, 0.0337, 0.9425], ["O", 0.2053, 0.3769, 0.7018], ["O", 0.4989, 0.5347, 0.6018], ["O", 0.3545, 0.888, 0.8687], ["O", 0.1066, 0.7807, 0.8592], ["O", 0.8689, 0.8131, 0.892], ["O", 0.7397, 0.5326, 0.57], ["O", 0.8436, 0.8499, 0.977], ["O", 0.4808, 0.2686, 0.9455], ["Hf", 0.3585, 0.39, 0.7384], ["O", 0.344, 0.9147, 0.5623], ["Hf", 0.6065, 0.621, 0.5488], ["Hf", 0.3476, 0.3959, 0.933], ["Er", 0.6971, 0.4124, 0.7424], ["O", 0.1022, 0.1941, 0.7788], ["O", 0.5172, 0.5826, 0.8474], ["Er", 0.0095, 0.9217, 0.5733], ["O", 0.3215, 0.0737, 0.7589], ["O", 0.1477, 0.06, 0.5604], ["O", 0.6505, 0.6195, 0.9612], ["Hf", 0.2365, 0.7831, 0.9069], ["Hf", 0.5001, 0.2225, 0.5129], ["O", 0.8347, 0.9327, 0.4773], ["O", 0.7149, 0.8429, 0.7372], ["O", 0.7233, 0.8492, 0.6553], ["O", 0.5285, 0.9519, 0.7208], ["Hf", 0.7595, 0.7541, 0.9323], ["O", 0.2503, 0.4585, 0.6145], ["Hf", 0.5111, 0.9158, 0.5677], ["O", 0.2884, 0.1117, 0.8527], ["O", 0.4338, 0.2836, 0.5712], ["O", 0.1492, 0.8881, 0.7245], ["O", 0.8825, 0.632, 0.9495], ["Hf", 0.5856, 0.8849, 0.779], ["O", 0.1413, 0.0781, 0.4732], ["O", 0.1209, 0.6331, 0.4772], ["Hf", 0.7813, 0.7251, 0.697], ["O", 0.9747, 0.7377, 0.5684], ["O", 0.5693, 0.2469, 0.836], ["Hf", 0.1588, 0.0507, 0.7536], ["Hf", 0.5901, 0.2635, 0.8987], ["Hf", 0.1101, 0.6836, 0.5362], ["O", 0.5212, 0.3361, 0.7541], ["O", 0.335, 0.8855, 0.4726], ["Hf", 0.5812, 0.5369, 0.9072], ["Er", 0.9042, 0.5775, 0.5948], ["Hf", 0.7694, 0.9887, 0.6237], ["O", 0.7424, 0.2398, 0.7314], ["O", 0.7829, 0.7702, 0.8072], ["Hf", 0.8543, 0.908, 0.7687], ["O", 0.4121, 0.845, 0.7886], ["O", 0.843, 0.5682, 0.8245], ["Er", 0.03, 0.9519, 0.6792], ["Er", 0.5019, 0.1461, 0.7338], ["O", 0.4402, 0.5481, 0.9406], ["O", 0.9328, 0.8025, 0.7196], ["O", 0.1818, 0.9574, 0.8065], ["O", 0.6716, 0.2643, 0.6056], ["Hf", 0.9119, 0.2168, 0.8836], ["O", 0.1402, 0.1047, 0.6929], ["O", 0.9347, 0.4138, 0.975], ["Hf", 0.7243, 0.0289, 0.5103], ["O", 0.2374, 0.6939, 0.6602], ["O", 0.9319, 0.4147, 0.7571], ["O", 0.594, 0.6911, 0.6813], ["Hf", 0.5276, 0.5442, 0.6608], ["O", 0.2502, 0.6868, 0.569], ["Hf", 0.2554, 0.1859, 0.5725], ["Hf", 0.9334, 0.5037, 0.699], ["Hf", 0.2062, 0.5311, 0.6672], ["O", 0.6058, 0.8396, 0.9366], ["Hf", 0.3572, 0.9921, 0.8153], ["Hf", 0.6827, 0.6286, 0.8212], ["Hf", 0.0876, 0.3931, 0.5906], ["Er", 0.0218, 0.5144, 0.9285], ["O", 0.7895, 0.5759, 0.7277], ["O", 0.471, 0.3939, 0.8816], ["O", 0.5496, 0.0856, 0.8964], ["O", 0.57, 0.7117, 0.7846], ["O", 0.0865, 0.5862, 0.7129], ["O", 0.9494, 0.9036, 0.8201], ["Hf", 0.4821, 0.9281, 0.9079], ["O", 0.1626, 0.9449, 0.9088], ["Hf", 0.7331, 0.2596, 0.6662]]}, "definitions": "The barrier for holes is the channel's valence edge less the insulator's, and that for electrons is the insulator's conduction edge less the channel's. By our own rule, the glass's valence edge passes over one filled level for every 20 anions, which in oxides usually puts it 0.2 to 0.7 eV under the highest, and with nitrogen can put it further. Its conduction edge passes over up to as many empty levels that are spread over fewer than ten atoms.", "run_times": ["r²SCAN and HSE06 on the channel's crystal in our DFT code (8 atoms): 28 s on 16 vCPUs (AMD EPYC).", "melt, quench and vibrations of the glass with PET-MAD, 6 runs (87 atoms): 873 to 2,507 s each on 4 vCPUs (AMD EPYC, Intel Xeon).", "r²SCAN relaxation of the glass in our DFT code, 6 runs (87 atoms): 126 to 917 s each on 16 vCPUs (AMD EPYC, Intel Xeon).", "levels of the glass in our DFT code, once with HSE06 and twice with dielectric-dependent PBE0, 6 runs (87 atoms): 383 to 683 s each on 16 vCPUs (Intel Xeon).", "melt and quench of the insulator on the channel with PET-MAD, 10 runs (245 atoms): 851 to 1,421 s each on 16 vCPUs (AMD EPYC).", "r²SCAN relaxation of the stack in our DFT code, 10 runs (245 atoms): 299 to 832 s each on 16 vCPUs (AMD EPYC, Intel Xeon)."]}